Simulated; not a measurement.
{"formula": "CuAu3Al2", "space_group": "Imma", "property": "Mössbauer parameters", "of": {"nucleus": "197Au"}, "method": {"name": "r²SCAN", "program": "dft", "known_error": "Those of linear gold(I) were 11 to 38% too small, and those of square-planar gold(III) up to 1.9 mm/s off, most of all where the measured one is near zero."}, "notes": ["Spin–orbit coupling is left out, which can move the gradients at and beside Au. In our tests it moved some heavy elements' by next to nothing, and Bi's in Bi₂Se₃ by over half.", "The line was fitted to shifts from −1.47 to +2.45 mm/s, so one outside that range may be further off."], "caution": "Some of these results are doubtful; see the notes after them.", "values": {"sites": {"Au1": {"isomer_shift_mm_per_s": null, "quadrupole_splitting_mm_per_s": -0.59, "Vzz_1e21_V_per_m2": -5.48, "asymmetry": 0.33, "Vzz_axis": "towards a neighbouring Cu"}, "Au2": {"isomer_shift_mm_per_s": null, "quadrupole_splitting_mm_per_s": -0.45, "Vzz_1e21_V_per_m2": -3.9, "asymmetry": 0.77, "Vzz_axis": "at 72° to its shortest bond (to Al)"}}}, "structure": {"cell": {"a": 4.465, "b": 6.173, "c": 13.441}, "sites": [["Cu", "4e", 0, 0.25, 0.1693], ["Au", "4a", 0, 0, 0], ["Au", "8h", 0, 0.0045, 0.6657], ["Al", "4e", 0, 0.25, 0.4958], ["Al", "4e", 0, 0.25, 0.8332]], "relaxed_in": "r²SCAN", "starting_structure": "a calculated one from the Alexandria database"}, "ground_state": {"method": "r²SCAN", "program": "dft", "energy_above_hull_meV_per_atom": 57, "magnetic_order": "none"}, "notes_on_the_results": {"notes": ["The parameters are for atoms at rest. Velocities are for the γ ray of 77.3 keV. The splitting has the sign of eQVzz, for the ground level's tabulated quadrupole moment Q of +547 mb (Stone, IAEA, INDC(NDS)-0833, 2021). A site's number counts its element's sites in the structure's order.", "At Au1 the isomer shift comes out as +2.73 mm/s.", "At Au1, a coarser mesh of k-points changes the quadrupole splitting by 0.04 mm/s.", "At Au2 the isomer shift comes out as +2.53 mm/s.", "At Au2, a coarser mesh of k-points changes the quadrupole splitting by 0.03 mm/s.", "By Löwdin's projections in the DFT code, Au1's d orbitals hold 9.63 electrons, and dxy + dx²−y² − (dxz + dyz)/2 − dz² is −0.06, with z along the axis of Vzz; Au2's d orbitals hold 9.65 electrons, and dxy + dx²−y² − (dxz + dyz)/2 − dz² is −0.02, with z along the axis of Vzz. These counts move charge from anions to cations, so they compare only between sites with like neighbours, and to about 0.03 electron. A positive imbalance makes Vzz more positive, but uneven p orbitals, which aren't counted, often outweigh it.", "The isomer shift is against a source in Pt, from the density at the nucleus by a straight line that is fitted to the measured shifts of 12 sites. It misses those by nearly a fifth of their range, so the shift isn't given as a value."]}, "run_times": {"this_property": ["r²SCAN single point with electric field gradients (12 atoms, 1,125 k-points): 48 s on 4 vCPUs (Intel Xeon).", "r²SCAN single point with electric field gradients on a coarser k-mesh as a check (12 atoms, 480 k-points): 51 s on 4 vCPUs (Intel Xeon).", "r²SCAN single point (12 atoms, 480 k-points): 53 s on 4 vCPUs (Intel Xeon).", "Together these used 10 vCPU-minutes."]}}